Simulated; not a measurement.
{"formula": "CeMgCu2", "space_group": "P6_3/mmc", "property": "magnetic ordering temperature, exchange couplings and magnons", "method": {"name": "r²SCAN linear response, with a classical Monte Carlo", "program": "The DFT code and UppASD 6.0.2"}, "notes": ["The spins are turned slightly, with all the electrons free to relax, and the energy is mapped on E = −Σ J e·e over pairs of unit vectors, so a positive J favours parallel spins.", "The response is on a k-mesh of 384 points, with 172 empty bands and a smearing of 0.1 eV.", "The Curie–Weiss temperature is much rougher than an ordering temperature, and can have the wrong sign where couplings compete.", "The remaining notes are on the crystal's structure and ground state.", "r²SCAN leaves the 4f electron of trivalent Ce at the Fermi level, which can make an insulator a metal. A partly filled 4f shell has several states in r²SCAN, and a calculation can end in one that is up to 0.1 eV per atom above the lowest.", "r²SCAN can give a metal moments that are too large, or that the real one lacks, and can choose the wrong order."], "caution": "Some of these results are doubtful; see the notes after them.", "values": {"curie_temperature_K": null}, "structure": {"cell": {"a": 4.613, "c": 8.568}, "sites": [["Ce", "2c", "1/3", "2/3", 0.25], ["Mg", "2a", 0, 0, 0], ["Cu", "4f", "1/3", "2/3", 0.5842]], "relaxed_in": "r²SCAN", "starting_structure": "a calculated one from the Materials Project"}, "ground_state": {"method": "r²SCAN", "program": "dft", "energy_above_hull_meV_per_atom": 19, "magnetic_order": "ferrimagnetic"}, "notes_on_the_results": {"notes": ["Because of the f moments of Ce, none of the figures below is given as a value.", "In this calculation it is a metal. Its spins are Ce 1.08 μB, with what they induce around them. Spin–orbit coupling is left out, and the functional describes the f moments of Ce badly, so what follows may be far from the truth.", "The chief couplings in meV, each with the first atom's number of such neighbours and how their spins lie: Ce–Ce +0.64 (6 at 4.61 Å, parallel), +0.15 (4 at 5.04 Å, opposed), +0.06 (2 at 5.04 Å, opposed), +0.43 (6 at 6.84 Å, opposed), −0.04 (6 at 7.99 Å, parallel), +0.65 (2 at 8.57 Å, parallel), +0.11 (12 at 9.73 Å, parallel).", "All of one atom's couplings add up to: Ce +1.79 meV. In such a sum each counts as positive where it favours this order. The model fades them out between 7 and 14 Å, and each sum is of the faded ones, though the chief couplings are given whole. Couplings that aren't listed change these sums markedly. In the model, parallel spins lie 3.6 meV per spin below this order, with the structure held.", "Cooled in UppASD, the model ends in another collinear order, 3.6 meV per spin below this order. That gain is 80.2% of the cooled state's energy. In that state the Ce–Ce pairs at 5.04 Å that are opposed in this order have a mean cosine of +1.00, and the Ce–Ce pairs at 6.84 Å that are opposed in this order have a mean cosine of +1.00.", "In a classical Monte Carlo (UppASD) the cooled state orders at 31 K, against 35 K in mean field. That state isn't the collinear order that was calculated. Couplings from small turns may not hold so far from the calculated order, so they suggest only that turning some spins would lower it. Moments this small change their size as they turn, which the model leaves out, so the temperatures may be wrong by a factor of two or more. The Curie–Weiss temperature is +35 K. In a ferrimagnet the Curie–Weiss temperature describes only the susceptibility far above the transition, and says little about the transition itself.", "The remaining notes are on the crystal's structure and ground state.", "Learned potentials relaxed some other structures of this formula and put them higher, and DFT didn't calculate them, so one may still be lower.", "A distortion to a lower symmetry shifts atoms by up to 0.01 Å, which is averaged out in the structure that is given."]}, "run_times": {"this_property": ["r²SCAN single point (16 atoms, 48 k-points, spin-polarised, light settings): 3.6 min on 4 vCPUs (AMD EPYC).", "r²SCAN single point with exchange couplings (16 atoms, 384 k-points, spin-polarised): 76 min on 32 vCPUs (AMD EPYC).", "UppASD, classical Heisenberg Monte Carlo temperature scan with the model's ground state (4 spins and 292 couplings per cell, supercells of some thousands of spins): 43 s on 16 vCPUs (AMD EPYC).", "Together these used 41 vCPU-hours."]}}